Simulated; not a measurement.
{"material": "amorphous Co₇₁B₂₃Ta₆", "nominal_atomic_percent": {"B": 23.0, "Co": 71.0, "Ta": 6.0}, "how_its_cells_were_made": "The learned potential PET-OMat-S 1.0 cooled 4 melts of about 100 atoms (starting temperature 2400 to 2600 K) at 67 to 72 K/ps, with its pressure corrected to DFT's, to 45% of their starting temperature, and then to 300 K in a few ps. VASP, in r²SCAN at one k-point, with collinear spin from a ferromagnetic start, then relaxed each glass's atoms and volume at 0 K. So fast a quench leaves more disorder than a real glass has, and the composition may really crystallise or unmix.", "cell": "Number 2 of 4. One cell's values scatter about the glass's.", "atoms_in_the_cell": {"B": 23, "Co": 71, "Ta": 6}, "structure": {"method": "A learned potential's quench, relaxed in r²SCAN by VASP.", "cubic_cell_side_angstrom": 9.977, "positions_angstrom": {"B": [[3.68, 2.18, 9.1], [8.02, 6.8, 3.12], [1.61, 6.49, 2.85], [1.93, 3.1, 4.18], [1.54, 1.25, 4.24], [3.44, 7.43, 8.1], [1.54, 7.83, 9.92], [3.81, 5.14, 6.06], [4.32, 7.55, 1.54], [1.95, 2.67, 8.25], [7.45, 7.08, 9.2], [3.17, 0.46, 1.69], [8.79, 9.84, 9.5], [1.24, 3.01, 1.34], [8.1, 0.43, 5.84], [5.56, 2.33, 6.56], [3.45, 8.75, 5.27], [0.85, 7.94, 6.04], [5.61, 9.47, 8.34], [6.58, 0.44, 1.79], [5.65, 9.96, 0.18], [5.74, 3.56, 1.09], [0.06, 7.33, 7.53]], "Co": [[9.59, 9.77, 4.1], [9.41, 7.8, 9.35], [1.48, 8.04, 4.14], [7.44, 8.76, 3.04], [5.32, 3.6, 9.07], [4.9, 5.43, 4.2], [7.4, 3.16, 8.1], [1.88, 2.28, 6.04], [1.63, 8.64, 7.98], [2.4, 5.45, 4.56], [8.07, 6.99, 7.07], [9.72, 1.59, 5.48], [2.7, 2.17, 2.62], [9.38, 4.21, 1.58], [8.37, 1.14, 7.74], [3.79, 3.35, 4.9], [3.46, 5.85, 2.24], [8.29, 6.36, 1.15], [7.5, 2.43, 5.92], [2.14, 1.63, 0.22], [4.74, 1.74, 0.89], [8.72, 0.29, 1.74], [0.62, 0.91, 8.08], [3.83, 3.13, 7.28], [6.19, 0.4, 6.43], [7.0, 4.83, 2.55], [4.02, 1.07, 5.59], [9.43, 9.17, 6.71], [1.59, 4.38, 2.65], [6.13, 3.26, 4.25], [7.4, 0.99, 3.96], [7.49, 3.95, 0.24], [3.07, 9.91, 3.67], [1.75, 9.84, 5.82], [4.06, 9.09, 7.1], [0.11, 2.25, 2.96], [5.02, 1.45, 3.33], [4.47, 3.76, 2.56], [8.26, 4.62, 6.27], [5.72, 4.35, 6.32], [2.84, 0.93, 7.77], [2.39, 8.19, 1.8], [6.62, 5.45, 8.12], [9.15, 7.57, 4.72], [5.46, 7.56, 8.65], [1.95, 4.52, 6.99], [7.47, 9.0, 8.19], [7.16, 1.18, 9.86], [5.26, 1.35, 8.37], [7.22, 2.4, 2.06], [0.27, 5.95, 6.12], [3.37, 6.78, 9.97], [9.7, 5.68, 3.42], [4.9, 9.34, 1.99], [4.13, 5.53, 8.01], [1.56, 6.27, 8.48], [8.4, 3.53, 3.96], [1.11, 0.22, 2.35], [5.95, 7.06, 2.77], [5.35, 9.28, 4.45], [7.23, 5.98, 4.77], [0.38, 3.93, 5.02], [3.8, 7.55, 3.75], [1.01, 6.11, 0.92], [9.87, 3.2, 7.31], [7.31, 8.57, 5.46], [1.03, 3.91, 9.46], [0.71, 9.63, 0.2], [7.13, 8.61, 0.59], [2.7, 7.06, 6.28], [9.83, 7.99, 2.22]], "Ta": [[9.13, 5.29, 8.78], [3.22, 4.18, 0.32], [5.34, 7.09, 6.12], [9.45, 2.12, 0.08], [5.71, 5.88, 0.51], [3.52, 9.34, 9.65]]}}, "density": {"method": "The volume that VASP's r²SCAN gave after the learned potential's quench.", "known_error": "Against 31 measured amorphous metals it was 3% high on average, and its root-mean-square error in a change was 9%.", "g_per_cm3": 9.23}}